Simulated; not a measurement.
{"formula": "Sr3Ca5Mn8O21", "space_group": "P1", "property": "Bader charges", "method": {"name": "r²SCAN+U (U = 1.7 eV on Mn), with Bader's analysis of the density", "program": "our DFT code", "known_error": "In our tests on over 100 crystals, our DFT code's and VASP's mean charges of an element differed by 0.01 e in the median, and by about 0.3 e at most, in perchlorates, where our DFT code's match a calculation with all the electrons."}, "notes": ["Sites are numbered by element in the order of the structure's list, and are given only where an element's atoms differ by 0.05 e or more.", "A Bader charge is not an oxidation state: in a salt it's usually smaller, and in an alloy it also counts how the atoms share the space.", "Our own script averages the atoms' charges, and gives any maximum of the density on a bond between two like atoms of a non-metal or metalloid to those atoms.", "Electrons between the atoms, as in an electride, count as an atom's unless the density has a maximum there.", "The remaining notes are on the crystal's structure and ground state.", "r²SCAN+U can choose the wrong magnetic order, or give one to a crystal that really has none."], "caution": "The crystal's structure or ground state is in some doubt; see the notes after the results.", "structure": {"cell": {"a": 7.583, "b": 7.567, "c": 7.777, "alpha": 89.74, "beta": 87.43, "gamma": 90.68}, "sites": [["Sr", "1a", 0, 0, 0], ["Sr", "1a", 0.0157, 0.0058, 0.5099], ["Sr", "1a", 0.5213, 0.9898, 0.5066], ["Ca", "1a", 0.0156, 0.5218, 0.0108], ["Ca", "1a", 0.0124, 0.5066, 0.506], ["Ca", "1a", 0.5186, -0.0349, 0.0179], ["Ca", "1a", 0.5279, 0.4971, -0.0019], ["Ca", "1a", 0.5347, 0.5085, 0.4883], ["Mn", "1a", 0.2586, 0.7442, 0.764], ["Mn", "1a", 0.2683, 0.2577, 0.2692], ["Mn", "1a", 0.2753, 0.7433, 0.2578], ["Mn", "1a", 0.2899, 0.251, 0.7512], ["Mn", "1a", 0.7456, 0.2515, 0.7624], ["Mn", "1a", 0.759, 0.7476, 0.2519], ["Mn", "1a", 0.7637, 0.7463, 0.7544], ["Mn", "1a", 0.7761, 0.2574, 0.2501], ["O", "1a", 0.0109, 0.7051, 0.7459], ["O", "1a", 0.0242, 0.2098, 0.2451], ["O", "1a", 0.2276, 0.2893, 0.5277], ["O", "1a", 0.2722, 0.4857, 0.8214], ["O", "1a", 0.2145, 0.5037, 0.2339], ["O", "1a", 0.231, 0.7741, 0.0221], ["O", "1a", 0.268, 0.722, 0.5039], ["O", "1a", 0.2251, 0.0089, 0.7466], ["O", "1a", 0.2988, 0.0008, 0.2699], ["O", "1a", 0.4939, 0.217, 0.865], ["O", "1a", 0.5086, 0.7757, 0.7745], ["O", "1a", 0.5162, 0.7042, 0.2422], ["O", "1a", 0.5206, 0.3027, 0.2537], ["O", "1a", 0.7917, 0.0012, 0.7682], ["O", "1a", 0.7397, -0.0002, 0.2307], ["O", "1a", 0.7581, 0.2406, 0.5117], ["O", "1a", 0.7707, 0.7643, 0.4964], ["O", "1a", 0.7797, 0.7297, 0.0077], ["O", "1a", 0.7172, 0.4995, 0.7312], ["O", "1a", 0.8173, 0.2871, -0.0082], ["O", "1a", 0.8246, 0.5092, 0.2749]], "relaxed_in": "r²SCAN+U (U = 1.7 eV on Mn)", "starting_structure": "a calculated one from the Materials Project"}, "values": {"mean_charges_e": {"Sr": 1.59, "Ca": 1.6, "Mn": 1.79, "O": -1.29}, "charges_of_unlike_sites_e": {"Mn1": 1.89, "Mn2": 1.75, "Mn3": 1.77, "Mn4": 1.62, "Mn5": 1.71, "Mn6": 1.73, "Mn7": 1.92, "Mn8": 1.91, "O1": -1.25, "O2": -1.25, "O3": -1.35, "O4": -1.29, "O5": -1.25, "O6": -1.29, "O7": -1.3, "O8": -1.31, "O9": -1.32, "O10": -1.32, "O11": -1.29, "O12": -1.21, "O13": -1.3, "O14": -1.31, "O15": -1.3, "O16": -1.33, "O17": -1.31, "O18": -1.29, "O19": -1.27, "O20": -1.29, "O21": -1.26}, "mean_basin_volumes_Å3": {"Sr": 15.8, "Ca": 11.7, "Mn": 8.7, "O": 12.9}}, "ground_state": {"method": "r²SCAN+U", "program": "our DFT code", "energy_above_hull_meV_per_atom": 95, "magnetic_order": "ferromagnetic", "kind_of_order_is_decided_in_this_method": false}, "notes_on_the_results": {"notes": ["The remaining notes are on the crystal's structure and ground state.", "The crystal's relaxation moved far from the starting structure.", "The magnetic order is undecided, since the lowest states are too close to rank with confidence.", "The crystal comes out as a metal with its U, which suits insulators: a U favours moments, and an order of charges or orbitals that would open a gap can be missed."]}, "run_times": {"this_property": ["Our DFT code, r²SCAN+U single point with Bader charges (37 atoms, 200 k-points, spin-polarised): 5.3 min on 16 vCPUs (AMD EPYC)."]}}